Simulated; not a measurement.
{"formula": "Mg2Pt3Si5", "space_group": "Cmc2_1", "property": "Bader charges", "method": {"name": "r²SCAN, with Bader's analysis of the density", "program": "our DFT code", "known_error": "In our tests on over 100 crystals, our DFT code's and VASP's mean charges of an element differed by 0.01 e in the median, and by about 0.3 e at most, in perchlorates, where our DFT code's match a calculation with all the electrons."}, "notes": ["Sites are numbered by element in the order of the structure's list, and are given only where an element's atoms differ by 0.05 e or more.", "A Bader charge is not an oxidation state: in a salt it's usually smaller, and in an alloy it also counts how the atoms share the space.", "Our own script averages the atoms' charges, and gives any maximum of the density on a bond between two like atoms of a non-metal or metalloid to those atoms.", "Electrons between the atoms, as in an electride, count as an atom's unless the density has a maximum there.", "The values leave out spin–orbit coupling."], "structure": {"cell": {"a": 3.937, "b": 23.269, "c": 6.855}, "sites": [["Mg", "4a", 0, 0.0218, 0], ["Mg", "4a", 0, 0.3258, 0.0586], ["Pt", "4a", 0, 0.1089, 0.7526], ["Pt", "4a", 0, 0.2746, 0.5604], ["Pt", "4a", 0, 0.446, 0.7876], ["Si", "4a", 0, 0.1044, 0.3907], ["Si", "4a", 0, 0.2076, 0.2732], ["Si", "4a", 0, 0.2082, 0.8497], ["Si", "4a", 0, 0.3824, 0.4871], ["Si", "4a", 0, 0.4532, 0.161]], "relaxed_in": "r²SCAN", "starting_structure": "a calculated one from the Alexandria database"}, "values": {"mean_charges_e": {"Mg": 1.67, "Pt": -2.1, "Si": 0.59}, "charges_of_unlike_sites_e": {"Pt1": -2.24, "Pt2": -2.03, "Pt3": -2.03, "Si1": 0.62, "Si2": 0.38, "Si3": 0.91, "Si4": 0.65, "Si5": 0.39}, "mean_basin_volumes_Å3": {"Mg": 5.6, "Pt": 25.2, "Si": 14.0}}, "ground_state": {"method": "r²SCAN", "program": "our DFT code", "energy_above_hull_meV_per_atom": 112, "magnetic_order": "none"}, "run_times": {"this_property": ["Our DFT code, r²SCAN single point with Bader charges (20 atoms, 360 k-points): 61 s on 16 vCPUs (Intel Xeon)."]}}